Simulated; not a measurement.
{"formula": "Sb2AsS2", "space_group": "C2/m", "property": "lattice thermal conductivity", "of": {"temperature_K": 300}, "method": {"name": "harmonic phonons by finite displacements in r²SCAN+rVV10", "program": "Our DFT code for the forces and phonopy 4.13 for the interpolation, with our own scripts for the force constants and sums", "known_error": "In our tests of r²SCAN, 11 of 136 crystals with a measured structure had an imaginary mode, and in 7 crystals whose lowest mode was at 20i to 73i cm⁻¹, VASP's lay within 9 cm⁻¹ of it."}, "notes": ["Wavevectors q are in the reciprocal axes of the conventional cell.", "The values leave out spin–orbit coupling."], "caution": "The crystal's structure or ground state is in some doubt; see the notes after the results.", "values": {"conductivity_W_per_m_K": null}, "structure": {"cell": {"a": 10.886, "b": 3.95, "c": 12.747, "beta": 116.44}, "sites": [["Sb", "4i", 0.0499, 0, 0.3301], ["Sb", "4i", 0.1909, 0, 0.1011], ["As", "4i", 0.3949, 0, 0.5117], ["S", "4i", 0.2037, 0, 0.7369], ["S", "4i", 0.3996, 0, 0.0747]], "relaxed_in": "r²SCAN+rVV10", "starting_structure": "a measured one from the Crystallography Open Database"}, "ground_state": {"method": "r²SCAN+rVV10", "program": "our DFT code", "energy_above_hull_meV_per_atom": 0, "magnetic_order": "none"}, "notes_on_the_results": {"notes": ["No conductivity was calculated, since the Boltzmann equation needs every phonon to be real.", "There are imaginary modes at 2 of the 6 wavevectors that were calculated. The lowest calculated mode is 20i cm⁻¹ at q = (1/2, 1/2, 1/2). It has 92% of its kinetic energy on Sb. Sb moves furthest. So the crystal would probably distort at 0 K, unless zero-point motion prevents it. Heat can make such a structure stable, which harmonic phonons can't show.", "The remaining notes are on the crystal's structure and ground state.", "In r²SCAN+rVV10, a gap as narrow as this crystal's is often half the real one, or less."]}, "run_times": {"this_property": ["Our DFT code, r²SCAN+rVV10 single point, 83 runs: from 34 s (10 atoms, 256 k-points) to 3.2 min (20 atoms, 128 k-points) on 16 vCPUs, summing to 2.5 h.", "Our DFT code, r²SCAN DFPT permittivity and Born charges with their ground state (10 atoms, 180 k-points, 288-point k-mesh for the field's response in a reduced basis): 6.2 min on 16 vCPUs (Intel Xeon).", "phonopy, phonon spectrum and thermal properties from given force constants (10 atoms): 3 s on 4 vCPUs (AMD EPYC).", "phonopy, phonon density of states from given force constants (10 atoms): 2 s on 4 vCPUs (AMD EPYC).", "Together these used 41 vCPU-hours."]}}